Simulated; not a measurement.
{"title": "On GaF₃(01-12) at its sixfold site, one Ga atom takes 2 Me₂amd in exchange for the surface's halide", "sort": "ligand exchange", "process": "A model of a step in thermal atomic layer etching. Materials and reagents are varied systematically, so this pair needn't be a known or workable etch.", "surface": "GaF₃(01-12) at its sixfold site. The reacting atom is one of the top Ga atoms, chosen for its bonds to F. It starts with 6 F as neighbours, of which 1 F is terminal.", "notation": "Each energy is that of its equation's right side less the left, so it's negative where energy is released. What isn't in square brackets is a gas. Me₂amd is N,N'-dimethylacetamidinate.", "series": [{"series": "On fluorides and fluorinated surfaces, a metal atom takes 2 Me₂amd in exchange for the surface's halide", "what_changes": "the surface", "here": "GaF₃(01-12) at its sixfold site"}, {"series": "On surfaces of GaF₃, a metal atom takes 2 Me₂amd in exchange for the surface's halide", "what_changes": "the face or the site", "here": "GaF₃(01-12) at its sixfold site"}, {"series": "On GaF₃(01-12) at its sixfold site, one Ga atom takes 2 of an anionic ligand in exchange for the surface's halide", "what_changes": "the ligand", "here": "Me₂amd"}, {"series": "On GaF₃(01-12) at its sixfold site, one Ga atom takes one Me₂amd after another", "what_changes": "their number", "here": 2}], "method": {"slab": "The slab was cut from the crystal, at r²SCAN+rVV10's lattice, as a stoichiometric and nonpolar one whose ending the learned potential PET-MAD chose. Both its sides were relaxed in r²SCAN+rVV10 before its lowest atoms were held. For this record DFT relaxed all but the 56 held atoms of the slab's 192 (Ga₄₈F₁₄₄), in a periodic cell of 14.21 by 14.21 Å at 86° (2.01 nm²) that is 30 Å high.", "dft": "Plane-wave PAW DFT in our DFT code, with a cutoff of 570 eV (around which the plane waves fade out), the Γ point alone, Gaussian smearing of 0.02 eV and a dipole correction. Each gas is one molecule in a box, at the same cutoff. Structures were converged on r²SCAN+rVV10's own forces, to 0.03 eV/Å unless a doubt says otherwise, by our optimiser, in which a learned potential only chooses the next point. Each energy is then a single point with a search for lower electronic states, magnetic ones included. The values in HSE06-D3(BJ), rev-vdW-DF2, RPBE and ωB97M-V are such single points on r²SCAN+rVV10's structures, and not those methods' own minima or saddles. RPBE has no dispersion term, so can put a state that dispersion binds, as it does a large adsorbed molecule, far too high.", "search": "Each changed surface was searched with the potential PET-MAD-S 1.6, learned from r²SCAN without spin, with D3(BJ) added, in 144 to 816 relaxations from random starts, short hot dynamics, ligands placed anew and hops of anions. Only forms in which every ligand is whole and bonded to the reacting atom, and no other metal atom has moved by over 1.6 Å, were counted. Those counts include a deeper search, from new starts and with more moves of anions, for the surface with 2 Me₂amd on its Ga atom and 2 F fewer and the surface without its Ga atom and 3 F. The vacancy was also searched without the limit on moves. Molecules' shapes and spins were searched with the learned potential OrbMol-v2. DFT relaxed the lowest one or few of each, and its own lowest is given. A lower form may exist.", "crystal": "The bulk crystal is GaF₃ in the space group R-3c, relaxed in r²SCAN+rVV10, with a 5×5×5 mesh of k-points."}, "known_errors": ["This sort missed our check against the temperatures at which chlorosilanes and TiCl₄ begin to etch fluoride powders, which tests only an order. Over 17 cases, the energy of an atom's whole removal from one flat face in r²SCAN+rVV10 put 28 of 38 like pairs (74%) in the measured order, where the mark was 75% and chance gives 50%. Those cases rest on seven slabs, and no other ligand or sort of surface was tested.", "A search with twice the effort and another seed led DFT to a form of one of the changed surfaces over 0.1 eV lower in 11 of 46 repeated cases (by up to 1.33 eV). Those repeats were made without any deeper search. On halides, slabs with 1.5 to 2.1 times the atoms changed 12 cases' energies by 0.076 eV on average (2.1% of their mean size), and by at most 0.22. VASP, on the same structures and where it found the same total moments, changed 26 cases' energies by 0.035 eV on average (1.3% of their mean size), and by at most 0.18. A finer k-mesh changed 24 cases' energies by 0.007 eV on average (0.2% of their mean size), and by at most 0.08.", "With two or more ligands on the atom, one search alone can miss a far lower form. ", "Molecules and crystals passed our check of the changes between like cases, against measured or tabulated enthalpies, which include the vibrations that these energies lack. r²SCAN+rVV10's mean errors, with their shares of the enthalpies' mean size, were 0.17 eV (5%) for 19 sublimations of halides, 0.10 eV (9%) for 13 gaseous dimers and adducts, 0.31 eV (33%) for 9 gas reactions that each exchange two to four F for Cl (half of it from InF₃ alone) and 0.33 eV (35%) for 4 reactions that form gaseous acetylacetonates. In the first two groups its values mostly lie above the enthalpies. On r²SCAN+rVV10's structures the four shares were 4, 8, 50 and 52% in HSE06-D3(BJ); 11, 10, 39 and 46% in rev-vdW-DF2; 43, 42, 41 and 53% in RPBE; 4, 5, 35 and 24% in ωB97M-V.", "Energies are electronic ones, extrapolated to no smearing, with no zero-point, thermal or entropy terms and no spin–orbit coupling. They hold for this slab and coverage, and the slab's size wasn't varied for this case.", "These are differences between minima. No barrier was calculated, nor any decomposition of the ligands, and each gas is the one written molecule, though some would condense or form larger ones."], "values": [{"quantity": "energy to take up the last ligand from its acid", "definition": "[the surface with 1 Me₂amd on its Ga atom and 1 F fewer] + H(Me₂amd) → [the surface with 2 Me₂amd on its Ga atom and 2 F fewer] + HF", "eV": {"r²SCAN+rVV10": 0.4, "HSE06-D3(BJ)": 0.51, "rev-vdW-DF2": 0.42, "RPBE": 1.83, "ωB97M-V": 0.3}, "agreement": "The 4 methods with dispersion agree on the sign, and span 0.21 eV, or 53% of r²SCAN+rVV10's value. RPBE, without dispersion, has the same sign as r²SCAN+rVV10."}, {"quantity": "energy for the atom to leave with its ligands", "definition": "[the surface with 2 Me₂amd on its Ga atom and 2 F fewer] → [the surface without its Ga atom and 3 F] + GaF(Me₂amd)₂", "eV": {"r²SCAN+rVV10": 5.36, "HSE06-D3(BJ)": 4.54, "rev-vdW-DF2": 4.22, "RPBE": 0.49, "ωB97M-V": 5.25}, "agreement": "The 4 methods with dispersion agree on the sign, and span 1.14 eV, or 21% of r²SCAN+rVV10's value. RPBE, without dispersion, has the same sign as r²SCAN+rVV10."}, {"quantity": "energy for the atom to leave as its plain halide", "definition": "[the starting surface] → [the surface without its Ga atom and 3 F] + GaF₃", "eV": {"r²SCAN+rVV10": 4.67, "HSE06-D3(BJ)": 4.11, "rev-vdW-DF2": 3.62, "RPBE": 2.06, "ωB97M-V": 4.39}, "agreement": "The 4 methods with dispersion agree on the sign, and span 1.05 eV, or 22% of r²SCAN+rVV10's value. RPBE, without dispersion, has the same sign as r²SCAN+rVV10."}, {"quantity": "energy of the whole removal from this site", "definition": "[the starting surface] + 2 H(Me₂amd) → [the surface without its Ga atom and 3 F] + GaF(Me₂amd)₂ + 2 HF", "eV": {"r²SCAN+rVV10": 4.19, "HSE06-D3(BJ)": 3.56, "rev-vdW-DF2": 3.22, "RPBE": 2.03, "ωB97M-V": 3.94}, "agreement": "The 4 methods with dispersion agree on the sign, and span 0.97 eV, or 23% of r²SCAN+rVV10's value. RPBE, without dispersion, has the same sign as r²SCAN+rVV10."}, {"quantity": "energy of the vacancy's healing", "definition": "[the surface without its Ga atom and 3 F] → [the surface without its Ga atom and 3 F, with its other metal atoms free to change sites]", "eV": {"r²SCAN+rVV10": -0.97, "HSE06-D3(BJ)": -0.92, "rev-vdW-DF2": -0.96, "RPBE": -1.15, "ωB97M-V": -0.94}, "agreement": "The 4 methods with dispersion agree on the sign, and span 0.05 eV, or 5% of r²SCAN+rVV10's value. RPBE, without dispersion, has the same sign as r²SCAN+rVV10."}, {"quantity": "energy of the whole removal from the bulk crystal", "definition": "[one Ga atom's share of the bulk crystal] + 2 H(Me₂amd) → GaF(Me₂amd)₂ + 2 HF", "eV": {"r²SCAN+rVV10": 2.45, "HSE06-D3(BJ)": 1.98, "rev-vdW-DF2": 1.81, "RPBE": 1.11, "ωB97M-V": 2.3}, "agreement": "The 4 methods with dispersion agree on the sign, and span 0.64 eV, or 26% of r²SCAN+rVV10's value. RPBE, without dispersion, has the same sign as r²SCAN+rVV10."}], "notes": ["In the search for the surface with 2 Me₂amd on its Ga atom and 2 F fewer, the learned potential met a form 1.68 eV below its own lowest, in which a ligand was no longer bonded to the reacting atom, and which DFT didn't calculate. That form was passed over, so the state may be metastable.", "The energies of leaving and removal are to the vacancy at the atom's own site. Adding the energy of healing gives them once its neighbours have moved."], "states": {"about": "All of these are r²SCAN+rVV10's, unless a key names another method. An atom's number is its place in the cell, and a bonded neighbour is any atom within about 1.3 times the sum of the covalent radii. A slab's gap and edges are those of the whole thin slab at its k-points, surface states and underside included, so they aren't the material's own. Where a molecule has no bound empty level, its LUMO is a state of its box. The dipole is the whole cell's, and is positive where its positive end is on top. Numbers differ from state to state. Positions are those of the reacting atom, its ligands and their bonded neighbours, or of the atoms around a vacancy, with the vacuum along +z.", "each": [{"state": "the starting surface", "formula": "Ga₄₈F₁₄₄", "bonded_neighbours_Å": {"Ga46": "F182 1.74, F141 1.92, F149 1.94, F171 1.94, F168 1.96, F128 1.96"}, "bonds_that_tie_it_to_the_surface_Å": {"Ga46": [1.92, 1.94, 1.94, 1.96, 1.96]}, "bader_charges_e": {"Ga46": 2.22}, "gap_eV": {"r²SCAN+rVV10": 4.49, "HSE06-D3(BJ)": 6.03}, "band_edges_from_the_vacuum_eV": {"r²SCAN+rVV10": {"highest_filled": -10.25, "lowest_empty": -5.76}, "HSE06-D3(BJ)": {"highest_filled": -11.43, "lowest_empty": -5.4}}, "dipole_e_Å": 0.0, "positions_Å": "Ga46 4.77 7.76 15.10; F128 5.06 7.21 13.24; F141 6.63 7.32 15.37; F149 4.32 5.91 15.44; F168 5.35 9.52 14.47; F171 2.97 8.10 14.45; F182 4.41 8.32 16.70"}, {"state": "the surface with 1 Me₂amd on its Ga atom and 1 F fewer", "formula": "Ga₄₈C₄H₉N₂F₁₄₃", "other_starts_relaxed_by_dft_lie_higher_by_eV": [0.0, 0.13, 0.34], "bonded_neighbours_Å": {"Ga46": "F171 1.88, F149 1.94, F141 1.96, F128 1.96, F168 1.98, N192 1.91"}, "bonds_that_tie_it_to_the_surface_Å": {"Ga46": [1.88, 1.94, 1.96, 1.96, 1.98]}, "ligands'_bonds_to_metal_atoms_Å": ["Me₂amd: N192–Ga46 1.91, N196–Ga44 1.96"], "rise_from_its_starting_place_Å": -0.06, "bader_charges_e": {"Ga46": 2.14, "N192": -1.31, "N196": -1.3, "sum over the ligands": -0.37}, "gap_eV": {"r²SCAN+rVV10": 2.2, "HSE06-D3(BJ)": 3.2}, "dipole_e_Å": 1.24}, {"state": "the surface with 2 Me₂amd on its Ga atom and 2 F fewer", "formula": "Ga₄₈C₈H₁₈N₄F₁₄₂", "other_starts_relaxed_by_dft_lie_higher_by_eV": [0.13, 0.25, 0.33, 0.37], "bonded_neighbours_Å": {"Ga46": "F167 1.87, F141 1.95, F170 2.11, F128 2.15, N206 1.99, N191 2.01"}, "bonds_that_tie_it_to_the_surface_Å": {"Ga46": [1.87, 1.95, 2.11, 2.15]}, "ligands'_bonds_to_metal_atoms_Å": ["Me₂amd: N191–Ga46 2.01, N195–Ga42 1.93", "Me₂amd: N206–Ga46 1.99, N210–Ga34 1.89"], "rise_from_its_starting_place_Å": 0.27, "bader_charges_e": {"Ga46": 2.04, "N191": -1.3, "N195": -1.32, "N206": -1.3, "N210": -1.32, "sum over the ligands": -0.77}, "gap_eV": {"r²SCAN+rVV10": 2.12, "HSE06-D3(BJ)": 3.12}, "band_edges_from_the_vacuum_eV": {"r²SCAN+rVV10": {"highest_filled": -6.02, "lowest_empty": -3.9}, "HSE06-D3(BJ)": {"highest_filled": -6.63, "lowest_empty": -3.51}}, "dipole_e_Å": 2.09, "positions_Å": "Ga34 4.62 4.16 14.80; Ga42 5.00 11.21 14.98; Ga46 4.89 7.88 15.37; F128 4.93 7.13 13.35; F141 6.67 7.10 15.14; F167 5.32 9.42 14.40; F170 3.00 8.26 14.53; N191 5.72 8.65 17.03; C192 6.43 7.62 17.79; C193 5.82 9.90 17.49; C194 6.57 10.12 18.78; N195 5.29 10.95 16.88; C196 5.03 12.14 17.70; H197 6.26 6.64 17.35; H198 7.51 7.77 17.78; H199 6.10 7.59 18.83; H200 7.50 9.56 18.76; H201 6.00 9.79 19.65; H202 6.83 11.17 18.90; H203 4.12 12.62 17.33; H204 4.84 11.86 18.73; H205 5.85 12.86 17.65; N206 3.77 6.73 16.53; C207 2.79 7.62 17.19; C208 4.05 5.60 17.16; C209 3.46 5.35 18.52; N210 4.83 4.68 16.60; C211 5.39 3.60 17.44; H212 2.82 8.61 16.75; H213 3.01 7.75 18.25; H214 1.78 7.20 17.12; H215 2.38 5.43 18.45; H216 3.70 4.35 18.88; H217 3.82 6.08 19.25; H218 4.62 2.90 17.76; H219 5.92 4.02 18.29; H220 6.12 3.05 16.85"}, {"state": "H(Me₂amd)", "formula": "C₄H₁₀N₂", "other_starts_relaxed_by_dft_lie_higher_by_eV": [0.05], "bonded_neighbours_Å": {"H1": "N2 1.00"}, "bader_charges_e": {"H1": 0.39, "N6": -1.24}}, {"state": "HF", "formula": "HF", "bonded_neighbours_Å": {"H1": "F2 0.92"}, "bader_charges_e": {"H1": 0.72, "F2": -0.72}}, {"state": "the surface without its Ga atom and 3 F", "formula": "Ga₄₇F₁₄₁", "other_starts_relaxed_by_dft_lie_higher_by_eV": [0.04, 0.28, 0.29, 0.38], "bonded_neighbours_Å": {"F178": "Ga34 1.86, Ga44 2.02", "F165": "Ga42 1.74", "F140": "Ga31 1.74", "F127": "Ga25 1.88, Ga34 1.93", "Ga34": "F147 1.80, F148 1.85, F178 1.86, F127 1.93, F170 1.94", "Ga44": "F168 1.84, F95 1.85, F171 1.87, F169 1.95, F178 2.02, F179 2.05", "Ga35": "F177 1.73, F162 1.84, F142 1.87, F149 1.89, F143 1.94"}, "gap_eV": {"r²SCAN+rVV10": 4.25, "HSE06-D3(BJ)": 5.78}, "dipole_e_Å": 0.52, "positions_Å": "Ga34 4.30 5.63 14.39; Ga35 4.36 0.48 15.04; Ga44 1.24 7.34 14.86; F127 5.02 6.93 13.16; F140 6.70 7.30 15.70; F165 5.46 9.54 14.65; F178 3.23 7.01 15.01"}, {"state": "GaF(Me₂amd)₂", "formula": "GaC₈H₁₈N₄F", "bonded_neighbours_Å": {"Ga1": "F2 1.77, N18 1.96, N7 1.96, N22 2.09, N3 2.09, C20 2.45, C5 2.45"}, "bader_charges_e": {"Ga1": 1.9, "F2": -0.77, "N3": -1.32, "N7": -1.33, "N18": -1.33, "N22": -1.32}, "homo_lumo_gap_eV": {"r²SCAN+rVV10": 4.4, "HSE06-D3(BJ)": 4.86}, "positions_Å": "Ga1 9.34 10.39 9.50; F2 9.04 11.67 8.31; N3 8.62 11.27 11.25; C4 7.52 11.95 11.88; C5 9.84 11.25 11.74; C6 10.27 11.78 13.07; N7 10.70 10.69 10.88; C8 12.08 10.43 11.17; H9 7.20 11.46 12.81; H10 7.73 13.00 12.10; H11 6.67 11.93 11.20; H12 10.99 12.59 12.94; H13 10.76 11.00 13.64; H14 9.42 12.16 13.64; H15 12.53 9.91 10.33; H16 12.66 11.35 11.34; H17 12.22 9.79 12.06; N18 8.29 8.73 9.37; C19 7.11 8.10 9.90; C20 9.15 8.14 8.54; C21 8.93 6.77 7.99; N22 10.19 8.91 8.30; C23 11.22 8.60 7.34; H24 6.38 7.85 9.12; H25 7.34 7.18 10.45; H26 6.63 8.79 10.59; H27 8.77 6.06 8.80; H28 9.76 6.44 7.38; H29 8.02 6.76 7.38; H30 11.87 9.46 7.23; H31 11.84 7.75 7.64; H32 10.81 8.38 6.34"}, {"state": "GaF₃", "formula": "GaF₃", "bonded_neighbours_Å": {"Ga1": "F4 1.72, F2 1.72, F3 1.72"}, "bader_charges_e": {"Ga1": 2.07, "F4": -0.69}}, {"state": "the surface without its Ga atom and 3 F, with its other metal atoms free to change sites", "formula": "Ga₄₇F₁₄₁", "other_starts_relaxed_by_dft_lie_higher_by_eV": [0.09, 0.1, 0.11, 0.23], "bonded_neighbours_Å": {"F168": "Ga31 1.72", "Ga31": "F168 1.72, F139 1.84, F138 1.90, F165 1.91, F127 2.01", "F165": "Ga42 1.85, Ga31 1.91", "F127": "Ga25 1.86, Ga31 2.01", "Ga34": "F140 1.72, F149 1.84, F147 1.87, F146 1.92, F171 1.93", "Ga36": "F177 1.76, F146 1.85, F89 1.87, F101 1.88, F104 1.91", "Ga44": "F95 1.85, F170 1.86, F169 1.89, F172 1.95, F97 1.98, F96 1.99", "Ga15": "F174 1.71, F179 1.89, F137 1.90, F99 1.91, F95 1.92"}, "gap_eV": {"r²SCAN+rVV10": 4.44, "HSE06-D3(BJ)": 5.98}, "dipole_e_Å": 0.3}]}, "run_times": ["r²SCAN+rVV10 relaxation in our DFT code, with the learned potential PET-MAD choosing the steps, 20 runs (188 to 220 atoms): 59 to 524 s each on 16 vCPUs (AMD EPYC, Intel Xeon).", "r²SCAN+rVV10 single point in our DFT code, with a search for lower electronic states, 20 runs (188 to 220 atoms): 106 to 668 s each on 16 vCPUs (AMD EPYC, AMD EPYC 9755, Intel Xeon, Intel Xeon 6975P-C, Intel Xeon Platinum 8259CL).", "search for low forms with the learned potential PET-MAD and D3(BJ), 8 runs (188 to 220 atoms): 2,120 to 7,959 s each on 16 vCPUs (AMD EPYC, Intel Xeon).", "rev-vdW-DF2 single point in our DFT code, with a search for lower electronic states, 5 runs (188 to 220 atoms): 71 to 184 s each on 16 vCPUs (AMD EPYC, Intel Xeon).", "RPBE single point in our DFT code, with a search for lower electronic states, 5 runs (188 to 220 atoms): 50 to 232 s each on 16 vCPUs (AMD EPYC, Intel Xeon).", "HSE06-D3(BJ) single point in our DFT code, with a search for lower electronic states (192 atoms): 21 s on one H200.", "ωB97M-V single point in our DFT code, with a search for lower electronic states (192 atoms): 58 s on one H200.", "HSE06-D3(BJ) single point in our DFT code, with a search for lower electronic states, 2 runs (206 to 220 atoms): 27 to 30 s each on one H100.", "ωB97M-V single point in our DFT code, with a search for lower electronic states, 4 runs (188 to 220 atoms): 56 to 84 s each on one H100.", "search for a molecule's low forms with the learned potential OrbMol-v2, 4 runs (2 to 32 atoms): 16 to 172 s each on 8 vCPUs (AMD EPYC).", "r²SCAN+rVV10 relaxation of a molecule in our DFT code, with the learned potential OrbMol-v2 choosing the steps, 5 runs (2 to 32 atoms): 12 to 82 s each on 16 vCPUs (AMD EPYC).", "r²SCAN+rVV10 single point of a molecule in our DFT code, with a search for lower electronic states, 4 runs (2 to 16 atoms): 29 to 47 s each on 8 vCPUs (AMD EPYC).", "rev-vdW-DF2 single point of a molecule in our DFT code, with a search for lower electronic states, 3 runs (2 to 16 atoms): 18 to 47 s each on 8 vCPUs (AMD EPYC).", "RPBE single point of a molecule in our DFT code, with a search for lower electronic states, 3 runs (2 to 16 atoms): 9 to 29 s each on 8 vCPUs (AMD EPYC).", "HSE06-D3(BJ) single point of a molecule in our DFT code, with a search for lower electronic states, 2 runs (16 to 32 atoms): 27 to 167 s each on 16 vCPUs (AMD EPYC, AMD EPYC 9755).", "ωB97M-V single point of a molecule in our DFT code, with a search for lower electronic states, 2 runs (16 to 32 atoms): 129 to 785 s each on 16 vCPUs (AMD EPYC, Intel Xeon).", "HSE06-D3(BJ) single point of a molecule in our DFT code, with a search for lower electronic states, 2 runs (2 to 4 atoms): 19 to 23 s each on 8 vCPUs (AMD EPYC).", "ωB97M-V single point of a molecule in our DFT code, with a search for lower electronic states, 2 runs (2 to 4 atoms): 61 to 66 s each on 8 vCPUs (AMD EPYC).", "HSE06-D3(BJ) single point in our DFT code, with a search for lower electronic states, 2 runs (188 atoms): 686 to 738 s each on 16 vCPUs (AMD EPYC, Intel Xeon).", "a run of our DFT code that needed more memory, 2 runs (188 atoms): 745 to 1,726 s each on 16 vCPUs (Intel Xeon).", "r²SCAN+rVV10 single point of a molecule in our DFT code, with a search for lower electronic states (32 atoms): 63 s on 16 vCPUs (AMD EPYC).", "rev-vdW-DF2 single point of a molecule in our DFT code, with a search for lower electronic states (32 atoms): 87 s on 16 vCPUs (AMD EPYC 9755).", "RPBE single point of a molecule in our DFT code, with a search for lower electronic states (32 atoms): 81 s on 16 vCPUs (Intel Xeon).", "r²SCAN+rVV10 single point of the bulk crystal in our DFT code, with a search for lower electronic states (8 atoms): 5 s on 16 vCPUs (AMD EPYC).", "rev-vdW-DF2 single point of the bulk crystal in our DFT code, with a search for lower electronic states (8 atoms): 5 s on 16 vCPUs (AMD EPYC).", "RPBE single point of the bulk crystal in our DFT code, with a search for lower electronic states (8 atoms): 4 s on 16 vCPUs (AMD EPYC).", "HSE06-D3(BJ) single point of the bulk crystal in our DFT code, with a search for lower electronic states (8 atoms): 56 s on 16 vCPUs (AMD EPYC).", "ωB97M-V single point of the bulk crystal in our DFT code, with a search for lower electronic states (8 atoms): 18 s on one H200."]}